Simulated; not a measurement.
{"formula": "C17H14O2", "space_group": "Cc", "property": "relaxed structure and formation energy", "method": {"name": "r²SCAN+rVV10", "program": "dft", "known_error": "On molecular and organic crystals with hydrogen in our tests, none with a Hubbard U, it put 14 formation energies 0.1 eV per atom below their measured enthalpies, and made volumes 5% too small, on average. Its competing phases and elements may have used any of our builds. Put on one zero, their energies agreed within 0.13 meV per atom in nine of ten, but about one magnetic run in fifty ended in another state."}, "notes": ["The hull is built from a list of measured and predicted phases of these elements, in the same method. Most of those were relaxed by a learned potential and then loosely by DFT, which in a few left the potential's cell as it was.", "The formation energy leaves out zero-point energy, which matters with so much hydrogen.", "The cohesive energy is relative to free atoms, and not to free molecules.", "An organic compound can lie far above the hull and still keep, since its bonds change only over high barriers.", "The groups are judged by their atoms' distances, and leave out bonds to metals.", "A label such as C1 counts that element's sites, in the structure's order.", "The formation energy is relative to graphite, H₂ molecules and O₂ molecules.", "Our list of phases has no other structure of this formula, so none was compared.", "In a crystal of molecules, the gap in r²SCAN+rVV10 was typically 35 to 45% narrower than by G₀W₀ in our tests."], "values": {"formation_energy_eV_per_atom": -0.106, "energy_above_hull_meV_per_atom": 186, "cohesive_energy_eV_per_atom": 5.24, "band_gap_eV": 2.08, "gap_is_direct": false, "least_direct_gap_eV": 2.1, "density_g_per_cm3": 1.38, "volume_Å3_per_atom": 9.15, "magnetic_order": "none", "covalent_groups_of_non_metals_per_formula_unit": {"C17H14O2": 1}, "dimensions_of_bonding": 0, "is_polar": true, "nearest_neighbours_Å": {"H–O": 1.03, "C–H": 1.08, "C–O": 1.27, "C–C": 1.35}, "neighbours": {"C1, C3, C6, C7, C8, C9, C10, C11, C12, C13, C14, C16 and C17": "1 H at 1.08 to 1.09 Å and 2 C at 1.35 to 1.45 Å (C–C–C 120 to 126°)", "C2 and C4": "1 O at 1.27 to 1.33 Å and 2 C at 1.38 to 1.48 Å", "C5 and C15": "3 C at 1.40 to 1.48 Å", "H1, H3, H4, H5, H6, H7, H8, H9, H10, H11, H12, H13 and H14": "1 C at 1.08 to 1.09 Å", "H2": "1 O at 1.03 Å, facing 1 O at 1.51 Å (O–H···O 154°)", "O1": "1 H at 1.03 Å and 1 C at 1.33 Å", "O2": "1 C at 1.27 Å"}, "lowest_mixture_of_other_formulas": [{"formula": "C", "share_of_atoms": 0.439}, {"formula": "CH4", "space_group": "I-43m", "share_of_atoms": 0.379, "formation_energy_eV_per_atom": -0.258, "structure_is_from": "the Materials Project"}, {"formula": "H2O", "space_group": "R-3", "share_of_atoms": 0.182, "formation_energy_eV_per_atom": -1.067, "structure_is_from": "the Materials Project"}], "energy_above_that_mixture_meV_per_atom": 186}, "structure": {"cell": {"a": 29.754, "b": 5.649, "c": 7.197, "beta": 92.69}, "sites": [["C", "4a", 0, 0.0042, 0], ["C", "4a", 0.0341, 0.1836, 0.9886], ["C", "4a", 0.0777, 0.1444, 0.0573], ["C", "4a", 0.1099, 0.3305, 0.0565], ["C", "4a", 0.157, 0.2896, 0.126], ["C", "4a", 0.1707, 0.0832, 0.2198], ["C", "4a", 0.1888, 0.4655, 0.094], ["C", "4a", 0.2154, 0.0542, 0.2812], ["C", "4a", 0.2334, 0.4351, 0.1535], ["C", "4a", 0.2468, 0.2298, 0.2476], ["C", "4a", 0.3389, 0.3109, 0.9334], ["C", "4a", 0.3447, 0.0918, 0.0195], ["C", "4a", 0.3759, 0.4537, 0.9055], ["C", "4a", 0.3877, 0.0153, 0.0749], ["C", "4a", 0.4195, 0.3806, 0.9639], ["C", "4a", 0.4248, 0.1566, 0.0467], ["C", "4a", 0.4567, 0.4577, 0.4439], ["H", "4a", 0.011, 0.1614, 0.5633], ["H", "4a", 0.0512, 0.4901, 0.928], ["H", "4a", 0.0863, 0.03, 0.6092], ["H", "4a", 0.1467, 0.055, 0.7473], ["H", "4a", 0.1779, 0.3757, 0.5206], ["H", "4a", 0.2254, 0.1053, 0.8561], ["H", "4a", 0.2577, 0.4278, 0.6258], ["H", "4a", 0.2817, 0.2068, 0.2941], ["H", "4a", 0.3054, 0.3707, 0.8893], ["H", "4a", 0.3158, -0.019, 0.0448], ["H", "4a", 0.3716, 0.3752, 0.3385], ["H", "4a", 0.3923, 0.155, 0.6421], ["H", "4a", 0.4482, 0.2869, 0.3829], ["H", "4a", 0.458, 0.0934, 0.0906], ["O", "4a", 0.0223, 0.3902, 0.9137], ["O", "4a", 0.0993, 0.4668, 0.4939]], "relaxed_in": "r²SCAN+rVV10", "before_relaxation": {"source": "a measured one from the Crystallography Open Database", "space_group": "Cc", "cell": {"a": 30.102, "b": 5.712, "c": 7.466, "beta": 93.97}, "sites": [["C", "4a", 0, 0.0036, 0], ["C", "4a", 0.0341, 0.1806, 0.9846], ["C", "4a", 0.0775, 0.1428, 0.0526], ["C", "4a", 0.1099, 0.3236, 0.045], ["C", "4a", 0.1571, 0.2851, 0.1156], ["C", "4a", 0.1708, 0.0846, 0.2112], ["C", "4a", 0.1885, 0.4566, 0.0825], ["C", "4a", 0.2155, 0.0562, 0.2737], ["C", "4a", 0.2327, 0.4277, 0.1439], ["C", "4a", 0.2463, 0.229, 0.2395], ["C", "4a", 0.3401, 0.3067, 0.9286], ["C", "4a", 0.3463, 0.0927, 0.0146], ["C", "4a", 0.3766, 0.4485, 0.9021], ["C", "4a", 0.3888, 0.0199, 0.0726], ["C", "4a", 0.4199, 0.3785, 0.9632], ["C", "4a", 0.4254, 0.1607, 0.0467], ["C", "4a", 0.4571, 0.4603, 0.4432], ["H", "4a", 0.0079, 0.132, 0.568], ["H", "4a", 0.0517, 0.463, 0.911], ["H", "4a", 0.0852, 0.01, 0.618], ["H", "4a", 0.1497, 0.038, 0.744], ["H", "4a", 0.1804, 0.391, 0.521], ["H", "4a", 0.2262, 0.084, 0.845], ["H", "4a", 0.2526, 0.453, 0.623], ["H", "4a", 0.2776, 0.222, 0.283], ["H", "4a", 0.3096, 0.36, 0.885], ["H", "4a", 0.3195, 0.017, 0.04], ["H", "4a", 0.3703, 0.39, 0.339], ["H", "4a", 0.3917, 0.116, 0.635], ["H", "4a", 0.4491, 0.297, 0.384], ["H", "4a", 0.4541, 0.108, 0.087], ["O", "4a", 0.0219, 0.379, 0.9073], ["O", "4a", 0.0996, 0.4796, 0.4784]]}}, "measured": ["Measured at 152 K: a = 30.102 Å, b = 5.712 Å, c = 7.466 Å and β = 93.97° (Acta Crystallographica E, 2002; COD 2201722). The relaxed volume is 5.7% smaller. In the measured cell, the relaxed fractional coordinates put every atom but H within 0.11 Å of its measured place, and every H within 0.23 Å. A measured place of H is often rough, above all where it was found with X-rays, which hardly see H and put it too near the atom that it is bonded to."], "notes_on_the_results": {"notes": ["DFT reaches this structure both by itself and after a learned potential has taken the relaxation's first steps. No distortion of lower symmetry was looked for, except any that an order of spins or orbitals brings, so the crystal may be unstable against one.", "Its volume ends 6% smaller than in the measured structure from which it began. The calculation leaves out thermal and zero-point expansion.", "The strongest bonds, judged by their lengths, form separate C₁₇H₁₄O₂ groups, and the shortest contact between those is H–H at 2.29 Å. Between atoms other than H it is C–O at 3.27 Å.", "No moments survive from a start with parallel spins.", "The band gap is indirect, from a point near k = (1, 0.33, 0) to the zone-boundary point k = (1, 0, 0). The least direct gap lies at a point near k = (1, 0.15, 0). Here k is in the reciprocal axes of the conventional cell."]}, "run_times": {"relaxation_and_ground_state": ["The learned potential PET-MAD, first guess at the structure, which DFT may not use (66 atoms): 47 s on 4 vCPUs (AMD EPYC).", "r²SCAN+rVV10 single point, 2 runs (66 atoms, 15 k-points, spin-polarised): 17 to 18 s each on 16 vCPUs (Intel Xeon).", "r²SCAN+rVV10 relaxation, 5 runs (66 atoms): from 17 s (25 k-points, 2 steps) to 40 s (15 k-points, 13 steps) on 16 vCPUs, summing to 2.1 min.", "r²SCAN+rVV10 single point with band energies, 2 runs (66 atoms, 25 k-points): 12 s (bands at 31 k-points) and 21 s (bands at 38 k-points) on 16 vCPUs.", "Together these used 54 vCPU-minutes."]}}